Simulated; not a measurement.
{"formula": "RbLiUCl5", "space_group": "C2/c", "property": "effective masses", "method": {"name": "r²SCAN+U without spin–orbit coupling or phonons, as the bare bands' conductivity masses, averaged over each edge's carriers at 300 K", "program": "The DFT code and BoltzTraP2 26.3.1"}, "notes": ["A carrier's mass is the harmonic mean over directions.", "The distance to the next band is the least at one k-point, among the states within 0.1 eV of the edge.", "A density-of-states mass is that of one band with both spins which would hold as many carriers.", "The moments are held in their order, which a real crystal may have lost at 300 K. Another order, even of nearly the same energy, can halve or double a heavy mass.", "Values are capped at 50 mₑ. A heavier mass is only rough, and the interpolation's noise can make it far too light.", "These masses can depend strongly on the U, and with the same U two codes differed by a quarter in one of our tests. Real carriers in such a crystal may hop as small polarons, which are left out.", "In reality an actinide's 5f bands are much changed by spin–orbit coupling and by correlation, which are left out, so the figures for any edge that is made of them are only a rough guide.", "Coordinates of k are in the reciprocal axes of the conventional cell.", "The remaining notes are on the crystal's structure and ground state.", "The ground state's moments on uranium are the spins alone, without the orbital moments that spin–orbit coupling brings. The real moments on uranium, and their order, may be quite different, or they may vanish.", "In our tests on UO₂, CeO₂ and CeF₃, the gap in r²SCAN+U was about 1 to 3 eV too narrow (against the measured gaps in Chen and Kaltsoyannis, J. Phys. Chem. C 126, 11426, 2022; Lukens et al., Chemical Science, 2023; and Itoh et al., Journal of Luminescence, 2009).", "With spin–orbit coupling a gap in r²SCAN+U is usually too narrow, so it needn't be nearer the real one than the gap without.", "r²SCAN+U can choose the wrong magnetic order, or give one to a crystal that really has none."], "caution": "Some of these results are doubtful; see the notes after them.", "values": {"electron_mass_mₑ": 8.6, "electron_masses_by_direction_mₑ": {"at 3° from c": 3.3, "at 3° from the normal to the bc plane": 30, "along b": "over 50"}, "electron_density_of_states_mass_mₑ": 8.4, "effective_density_of_conduction_states_at_300_K_per_cm3": 6.1e+20, "conduction_bottom_at": "Γ", "distance_to_the_next_conduction_band_of_its_spin_eV": 0.0, "distance_to_the_conduction_bottom_of_the_other_spin_eV": 0.48, "hole_mass_mₑ": 24, "hole_masses_by_direction_mₑ": {"along c": 8.5, "along b": "over 50", "normal to the bc plane": "over 50"}, "hole_density_of_states_mass_mₑ": 11, "effective_density_of_valence_states_at_300_K_per_cm3": 9.2e+20, "valence_top_at": "zone-boundary point k = (0, 1, 0)", "distance_to_the_next_valence_band_of_its_spin_eV": 0.0, "distance_to_the_valence_top_of_the_other_spin_eV": "over 3"}, "structure": {"cell": {"a": 9, "b": 12.27, "c": 10.2, "beta": 112.59}, "sites": [["Rb", "4e", 0, 0.3529, 0.25], ["Li", "4e", 0, 0.6891, 0.25], ["U", "4a", 0, 0, 0], ["Cl", "4e", 0, 0.089, 0.25], ["Cl", "8f", 0.1128, 0.2017, 0.6183], ["Cl", "8f", 0.1862, 0.4298, 0.9262]], "relaxed_in": "r²SCAN+U (U = 1 eV on uranium)", "starting_structure": "a calculated one from the Alexandria database"}, "ground_state": {"method": "r²SCAN+U", "program": "dft", "energy_above_hull_meV_per_atom": 51, "magnetic_order": "ferromagnetic", "kind_of_order_is_decided_in_this_method": false}, "notes_on_the_results": {"notes": ["Electrons, whose edge lies at Γ: 3.32 mₑ at 3° from c, 29.8 at 3° from the normal to the bc plane and 85 along b, with a harmonic mean of 8.65. Their density-of-states mass, that of one band with both spins which would hold as many carriers as all their valleys do, is 8.40 mₑ. At the edge's own wavevector, the next band of its spin lies 0.10 eV higher. Among the states within 0.1 eV of the edge, that vertical distance falls to zero. The other spin's edge lies about 0.48 eV higher.", "Holes, whose edge lies at the zone-boundary point k = (0, 1, 0): 8.54 mₑ along c, 250 along b and 280 normal to the bc plane, with a harmonic mean of 24.1. Their density-of-states mass, that of one band with both spins which would hold as many carriers as all their valleys do, is 11.0 mₑ. At the edge's own wavevector, the next band of its spin lies 0.05 eV lower. Among the states within 0.1 eV of the edge, that vertical distance falls to zero. The other spin's edge lies about 3.21 eV lower.", "The remaining notes are on the crystal's structure and ground state.", "The magnetic order is undecided, since the lowest states are too close to rank with confidence."], "on_the_method": {"known_error": "We have no test on magnets or on bands as narrow as its electrons' and holes', whose masses depend strongly on the functional and the U, and whose real carriers often hop as small polarons."}}, "run_times": {"this_property": ["r²SCAN+U single point with band energies, 5 runs (16 atoms, 96 k-points, spin-polarised): from 35 s (bands at 32 k-points) to 4.6 min (bands at 320 k-points) on 16 vCPUs, summing to 13 min.", "BoltzTraP2, band interpolation and Boltzmann transport (16 atoms, 16 bands, 460 irreducible k-points): 9 s on 4 vCPUs (AMD EPYC).", "Together these used 3.5 vCPU-hours."]}}